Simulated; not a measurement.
{"formula": "MgPtCuAu", "space_group": "Pmmm", "property": "optical response and colour of a metal", "method": {"name": "r²SCAN", "program": "dft", "known_error": "In our tests on 21 metals, its reflectance near 633 nm missed the measured one by 4 percentage points in the median, but by 19 to 28 in copper, TiN and AuAl₂, and in an earlier test by 38 in VN."}, "notes": ["The spectrum is that of independent particles, without local fields or spin–orbit coupling. The free electrons' damping isn't calculated, but taken as 0.1 eV. The transitions between bands are smeared by 0.1 eV, and their lifetimes, which would smooth peaks and dips, are left out.", "A reflectance is a flat surface's at normal incidence, and the colour is that of its mirror reflection in daylight. They and ε are means over polarisations. The film is free-standing and has that mean ε, and the sunlight is AM1.5G. The sphere is far smaller than the wavelength, and a value for a range is a mean over photon energy.", "r²SCAN puts the filled d bands of Cu and Au too high, so any transitions from them begin too low, in a true metal by some tenths of an eV.", "The lowest plasmon is taken as the first energy at which ε₁ rises through zero with an ε₂ under 2, or under 5 if that zero is sharp."], "values": {"unscreened_plasma_energy_of_free_electrons_eV": 5.72, "least_unscreened_plasma_energy_over_polarisations_eV": 4.78, "polarisation_of_plasmon_and_onset": "along b", "lowest_plasmon_eV": null, "interband_onset_eV": null, "reflectance_percent": {"450 nm": 55, "550 nm": 64, "633 nm": 64, "650 nm": 65}, "permittivity_at_633_nm": {"ε1": -8.4, "ε2": 20}, "interband_ε2": {"0.5 eV": 51, "0.75 eV": 38, "1 eV": 39, "1.25 eV": 37, "1.5 eV": 29, "2 eV": 19, "3 eV": 10, "5 eV": 5.7}, "plasmonic_quality_−ε1/ε2_at_633_nm": 0.43, "colour_CIELAB": {"L*": 84, "a*": -2, "b*": 7, "C*": 7}, "sunlight_absorbed_by_an_opaque_piece_percent": 33, "daylight_through_a_10_nm_film_percent": 24, "width_of_hyperbolic_range_eV": 0.0, "absorption_of_a_small_sphere_in_water_um2_per_um3": {"400 to 700 nm": 19, "700 to 1350 nm": 3.8}, "mean_interband_ε2_from_800_to_2500_nm": 40}, "structure": {"cell": {"a": 3.724, "b": 3.975, "c": 4.025}, "sites": [["Mg", "1a", 0, 0, 0], ["Pt", "1f", 0.5, 0.5, 0], ["Cu", "1g", 0, 0.5, 0.5], ["Au", "1d", 0.5, 0, 0.5]], "relaxed_in": "r²SCAN", "starting_structure": "a calculated one from the Alexandria database"}, "ground_state": {"method": "r²SCAN", "program": "dft", "energy_above_hull_meV_per_atom": 2, "magnetic_order": "none"}, "notes_on_the_results": {"notes": ["The free electrons' plasma energy is 5.72 eV (6.1 along a, 6.1 along b and 4.8 along c). The plasmon is given for light polarised along b, where the crystal conducts best. That polarisation's ε₁ first rises through zero at 8.05 eV, but with an ε₂ of 2.8 that is too damped to count as a plasmon. With such a loss a zero counts only if its width is under a fifth of its energy, and this one's width is more than that energy. That polarisation has no plasmon up to 24 eV.", "Up to 8 eV, the mean ε₂ of the transitions between bands has a local peak of 58 at 0.6 eV. For light polarised along b, the ε₂ of the transitions between bands is already over 1 at 0.3 eV, the lowest energy that is looked at, so no onset is given.", "At 633 nm, by axis, ε is −12 + 13i along a, −5.1 + 21i along b and −7.8 + 25i along c. Depending on the polarisation, it reflects 70% along a, 59% along b and 64% along c, a contrast of 11 points.", "The absorption of a small sphere of it in water has no strong, clear peak between 0.5 and 5 eV, but rises to 85 μm² per μm³ by 5 eV. The sphere's plasmon needs ε₁ near −3.5 and a small ε₂.", "From 0.67 eV to 1.31 eV, ε₁ is negative for one polarisation and positive for another. But to count as hyperbolic it has to be larger in size than ε₂ in both, and no such range is 0.05 eV wide. Within that stretch it comes nearest at 0.82 eV, where ε is −40 + 52i along a, −47 + 39i along b and 16 + 37i along c."]}, "run_times": {"this_property": ["r²SCAN single point with independent-particle optics (4 atoms, 972 k-points, 24 empty bands, k·p interpolation between the k-points): 3.9 min on 4 vCPUs (AMD EPYC)."]}}